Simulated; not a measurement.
{"formula": "TiBr4", "space_group": "P2_1/c", "property": "spin–orbit splittings at the band edges", "method": {"name": "r²SCAN with spin–orbit coupling", "program": "dft", "known_error": "In our tests on 11 semiconductors with no atom heavier than tellurium, r²SCAN's split-off energies were typically 5% under the measured ones (in Carrier and Wei, arXiv:cond-mat/0403409), while its gaps are usually too narrow, and its spin splittings have had only one test against measurement (Sakano et al., arXiv:1205.3005)."}, "notes": ["The bands, and so the gap, were made self-consistent with spin–orbit coupling, with no atom moved.", "The crystal has an inversion, which with time reversal keeps every level twofold, so no band's spins are split.", "Coordinates of k are in the reciprocal axes of the conventional cell.", "The remaining notes are on the crystal's structure and ground state.", "In a crystal of molecules, the gap in r²SCAN+rVV10 was typically 35 to 45% narrower than by G₀W₀ in our tests."], "values": {"r²SCAN_gap_without_the_coupling_eV": 2.9, "r²SCAN_gap_with_the_coupling_eV": 2.85, "valence_top_at": "near k = (0.37, 0, 0.25)", "conduction_bottom_at": "zone-boundary point k = (0, 0.5, 0.5)", "valence_spin_splitting_meV": 0, "valence_spin_splitting_coefficient_α_eV_Å": 0, "conduction_spin_splitting_meV": 0, "conduction_spin_splitting_coefficient_α_eV_Å": 0}, "structure": {"cell": {"a": 10.121, "b": 6.773, "c": 10.134, "beta": 101.79}, "sites": [["Ti", "4e", 0.2499, 0.0789, 0.3694], ["Br", "4e", 0.066, 0.0774, 0.1899], ["Br", "4e", 0.1906, 0.5827, 0.0508], ["Br", "4e", 0.3116, 0.0972, 0.9276], ["Br", "4e", 0.4279, 0.5849, 0.8043]], "relaxed_in": "r²SCAN+rVV10", "starting_structure": "a calculated one from the Materials Project"}, "ground_state": {"method": "r²SCAN+rVV10", "program": "dft", "energy_above_hull_meV_per_atom": 0, "magnetic_order": "none"}, "notes_on_the_results": {"notes": ["Without the coupling, neither edge is a threefold level that lies clear of the other bands, so no split-off energy is given."]}, "run_times": {"this_property": ["r²SCAN single point (20 atoms, 18 k-points): 12 s on 4 vCPUs (AMD EPYC).", "r²SCAN single point (20 atoms, 54 k-points): 6 s on 16 vCPUs (AMD EPYC).", "r²SCAN single point with band energies, 4 runs (20 atoms, 18 k-points): from 7 s (bands at 10 k-points) to 13 s (bands at 36 k-points) on 16 vCPUs (AMD EPYC), summing to 38 s.", "r²SCAN+SOC single point with band energies (20 atoms, 18 k-points, with a search for the band edges over many further k-points): 21 s on 16 vCPUs (AMD EPYC).", "Together these used 18 vCPU-minutes."]}}